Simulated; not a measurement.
{"formula": "BaSrCu3AmO6", "space_group": "P4mm", "property": "magnetic ground state among collinear orders", "method": {"name": "r²SCAN", "program": "dft", "known_error": "On compounds of Ce, Yb and the actinides in our tests, it told rightly whether a magnet has a net moment or is an antiferromagnet in 29 of 41, and gave moments to 30 of 43 that have no magnetic order."}, "notes": ["The moments are spins alone, and a site's is that within a sphere whose radius is about 0.4 of its atom's shortest bond.", "A label such as Cu2 counts that element's sites, in the structure's order.", "The values with spin–orbit coupling rest on a further run, with no atom moved and the spins started along c. All the others leave it out.", "Nearly all the compounds of Am from which the hull is built are copies of like elements' compounds, so a missing competing phase is likelier than usual.", "r²SCAN binds monovalent Cu in oxides too weakly against divalent Cu and the metal, by about 0.1 eV for each Cu atom in our test against measurement. So it makes Cu₂O unstable against CuO and Cu, though the real one is stable.", "A partly filled 5f shell has several states in r²SCAN, and a calculation can end in one that is up to 0.1 eV per atom above the lowest, with another gap and another ranking of the magnetic orders. In our tests against measurement, r²SCAN bound trivalent americium too weakly, by about 0.8 eV for each Am atom, and tetravalent by 0.4. So it can make americium divalent where it really isn't.", "The moments on americium are the spins alone, without the orbital moment. In trivalent americium, the usual kind, the orbital moment cancels the spin, so americium may really have no moment.", "The fillings of the 5f orbitals in these states weren't compared, so some of the difference between them may not be a coupling of the spins.", "r²SCAN puts the filled 5f levels of americium too high and the empty ones too low, which can close a gap.", "Without a U, r²SCAN can turn an insulating oxide or halide with moments into a metal.", "r²SCAN can give a metal moments that are too large, or that the real one lacks, and can choose the wrong order."], "caution": "Some of these results are doubtful; see the notes after them.", "values": {"magnetic_order": "antiferromagnetic", "kind_of_order_is_decided_in_this_method": true, "net_moment_μB_per_formula_unit": 0.0, "site_moments_μB": {"Cu2": [0.46, -0.46], "Cu3": [0.44, -0.44], "Am": [5.4, -5.4]}, "with_spin_orbit": {"sizes_of_spin_moments_μB": {"Cu": {"from": 0.0, "to": 0.43}, "Am": 5.17}}, "without_it_on_the_same_k_points": {"sizes_of_spin_moments_μB": {"Cu": {"from": 0.0, "to": 0.46}, "Am": 5.4}}, "list_of_orders": [{"order": "the ground state's order (spins opposed in half of the Am–Cu3 pairs at 3.17 Å, half of the Am–Cu2 pairs at 3.19 Å, none of the Cu2–Cu3 pairs at 3.29 Å, all of the Cu2–Cu2 pairs at 3.85 Å, all of the Cu3–Cu3 pairs at 3.85 Å and all of the Cu2–Cu3 pairs at 8.47 Å)", "energy_meV_per_magnetic_atom": -89}, {"order": "spins opposed in half of the Am–Cu3 pairs at 3.17 Å, half of the Am–Cu2 pairs at 3.19 Å, none of the Cu2–Cu3 pairs at 3.29 Å, all of the Cu2–Cu2 pairs at 3.85 Å, all of the Cu3–Cu3 pairs at 3.85 Å and none of the Cu2–Cu3 pairs at 8.47 Å", "energy_meV_per_magnetic_atom": -89}, {"order": "spins opposed in half of the Am–Cu3 pairs at 3.17 Å, half of the Am–Cu2 pairs at 3.19 Å, all of the Cu2–Cu3 pairs at 3.29 Å, all of the Cu2–Cu2 pairs at 3.85 Å, all of the Cu3–Cu3 pairs at 3.85 Å and none of the Cu2–Cu3 pairs at 8.47 Å", "energy_meV_per_magnetic_atom": -87}, {"order": "parallel spins (0.1 μB on Cu)", "energy_meV_per_magnetic_atom": 0}]}, "structure": {"cell": {"a": 3.848, "c": 11.754}, "sites": [["Ba", "1a", 0, 0, 0], ["Sr", "1a", 0, 0, 0.3883], ["Cu", "1b", 0.5, 0.5, 0.1959], ["Cu", "1b", 0.5, 0.5, 0.5417], ["Cu", "1b", 0.5, 0.5, 0.8261], ["Am", "1a", 0, 0, 0.6857], ["O", "1b", 0.5, 0.5, 0.0428], ["O", "1b", 0.5, 0.5, 0.3483], ["O", "2c", 0.5, 0, 0.556], ["O", "2c", 0.5, 0, 0.8124]], "relaxed_in": "r²SCAN", "starting_structure": "a guess, made by putting other elements into another crystal's structure, with its cell estimated from like compounds, by learned potentials and a fit to DFT's volumes"}, "ground_state": {"method": "r²SCAN", "program": "dft", "energy_above_hull_meV_per_atom": 46}, "notes_on_the_results": {"notes": ["By their coarse meshes of k-points, the list's energies can be several meV off.", "Two compounds that might be among its lowest competing phases, Ba₈Sr₂Cu₁₅Am₅O₃₅ (structure by analogy, space group Pmm2, with 65 atoms in its primitive cell) and Ba₅Sr₂Cu₅Am₈O₂₅ (structure by analogy, space group Pbam, with 90 atoms in its primitive cell), went uncalculated, so the energy above the hull may be too low.", "Spins are opposed in all of the Am–Am pairs at 3.85 Å and in none at 5.44 Å. The spins form alternating (111) layers, 2.7 Å apart. The pairs that O bridges at over 140° are Cu–O–Cu at 3.85 Å (170°), all opposed.", "This is the lowest state found from 17 collinear starts. The list's distances and energies, per Am, are from rougher runs with fewer k-points, on the structure relaxed from parallel spins. With the two compared states relaxed and with the full k-points, this state lies 91 meV per Am below parallel spins. The list leaves out further states, from 0.0 up.", "Spin–orbit coupling takes the ground state's density of states at the Fermi level from 0.11 to 0.27 per eV per atom."]}}